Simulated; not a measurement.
{"formula": "TlHoSe2", "space_group": "R-3m", "property": "large polarons", "method": {"name": "r²SCAN+rVV10, by Fröhlich's model and Feynman's solution of it, from the band masses, the Born charges and the vibrations at Γ, with the response to a field in r²SCAN", "program": "our DFT code", "known_error": "In our tests on six simple semiconductors and halides, the electrons' coupling lay within 20% of the value that follows from measurements in five (listed by Devreese, arXiv:cond-mat/0004497) and was half of it in CuCl (whose measured phonon we took from memory), and holes, edges of d or f bands and compounds of Pb, Bi or Po weren't tested; none of those tests used our PAW files with 4f in the core."}, "notes": ["Spin–orbit coupling is left out. Where an edge is made of the levels of Tl or Se, other than s levels, it can change that carrier's mass severalfold, and the other values change with the mass.", "With 4f held in the core, the band edges are those of the other electrons, and the real crystal may have a 4f level between them.", "Masses are in electron masses, at the polar phonons' energy from each band edge, and α is the Fröhlich coupling. The model leaves out short-range forces, which can trap a carrier whatever its α.", "Here k is in the reciprocal vectors of the cell that is given.", "The remaining notes are on the crystal's structure and ground state.", "Ho is calculated as trivalent, with its 4f electrons held in the core, so their moment and levels are left out. Its PAW file is pslibrary's, regenerated with an added f projector that was set by agreement with VASP.", "The gap in r²SCAN+rVV10 is typically 20 to 30% too narrow, by our tests.", "With spin–orbit coupling a gap in r²SCAN+rVV10 is usually too narrow, so it needn't be nearer the real one than the gap without.", "The ground state's values with spin–orbit coupling are our DFT code's without it, plus the changes that VASP finds in r²SCAN, since our DFT code can't add it with our PAW files that hold 4f electrons in the core."], "caution": "Some of these results are doubtful; see the notes after them.", "structure": {"cell": {"a": 4.108, "c": 23.094}, "sites": [["Tl", "3a", 0, 0, 0], ["Ho", "3b", 0, 0, 0.5], ["Se", "6c", 0, 0, 0.2349]], "relaxed_in": "r²SCAN+rVV10", "starting_structure": "a calculated one from the Materials Project"}, "values": {"electron_frohlich_coupling": 1.85, "electron_polaron_binding_meV": 37, "electron_polaron_mass_m_e": 0.87, "hole_frohlich_coupling": 1.22, "hole_polaron_binding_meV": 25, "hole_polaron_mass_m_e": 0.33, "mean_longitudinal_polar_phonon_meV": 20}, "ground_state": {"method": "r²SCAN+rVV10", "program": "our DFT code", "energy_above_hull_meV_per_atom": 0, "magnetic_order_without_4f_moments": "none"}, "notes_on_the_results": {"notes": ["ε∞ is 7.46 and ε₀ is 21.0, and 1/ε∞ − 1/ε₀, as a mean over directions, is 0.0861. The longitudinal polar modes that screen most lie between 10 and 25 meV.", "Electrons, at a point near k = (0, 0.44, 1.16): the conductivity mass is 0.59, and α uses ⟨√m⟩² = 0.64. Summed over the polar modes, α is 1.85, and with a mean phonon of 20 meV the length √(ħ/2mω) is 17.4 Å. The polaron is bound by 37.3 meV, and its mass is 0.87. By direction and band, the masses run from about 0.37 to 1.3 or more, so one mass stands for them only roughly.", "Holes, at the zone-boundary point k = (0, 0, 1.5): the conductivity mass is 0.26, and α uses ⟨√m⟩² = 0.28. Summed over the polar modes, α is 1.22, and with a mean phonon of 20 meV the length √(ħ/2mω) is 26.0 Å. The polaron is bound by 24.7 meV, and its mass is 0.33. With the band's anisotropy, the coupling is taken to add to the polaron's mass as α = 1.38 would in a round band. By direction and band, the masses run from about 0.14 to 0.43 or more, so one mass stands for them only roughly.", "With so narrow a calculated gap, ε∞ and a light band's mass can be far off, and the polarons' values with them.", "The remaining notes are on the crystal's structure and ground state.", "The ground state's band edges weren't searched for again with spin–orbit coupling, so its gap with that may be too wide."]}, "run_times": {"this_property": ["Our DFT code, r²SCAN+rVV10 finite-difference Γ-point phonons with their ground state (4 atoms, 196 k-points): 63 s on 16 vCPUs (AMD EPYC).", "Our DFT code, r²SCAN DFPT permittivity and Born charges with their ground state (4 atoms, 196 k-points, 256-point k-mesh for the field's response in a reduced basis, 2,376-point k-mesh for the sum of the electric susceptibility): 2.7 min on 4 vCPUs (AMD EPYC).", "Our DFT code, r²SCAN+rVV10 single point with band energies, 3 runs (4 atoms, 100 k-points): from 7 s (bands at 1 k-point) to 17 s (bands at 197 k-points) on 4 vCPUs (AMD EPYC), summing to 33 s.", "Together these used 30 vCPU-minutes."]}}